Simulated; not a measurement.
{"formula": "HgAl2Se4", "space_group": "Fd-3m", "property": "lattice thermal conductivity", "of": {"temperature_K": 600}, "method": {"name": "the phonons' Boltzmann equation with three-phonon, four-phonon and isotope scattering, and wave-like tunnelling between branches, on forces from r²SCAN", "program": "The DFT code, phono3py 4.13 and FourPhonon 1.3, with our own scripts for the force constants", "known_error": "In our tests near 300 K, some in PBEsol, crystals that were too anharmonic for this method or had imaginary modes came out at 0.3 to 4 times the measured value."}, "notes": ["The crystal is taken as perfectly ordered, and any mixing of its elements on one kind of site, as in a solid solution, would usually lower the conductivity, and greatly if their masses differ widely.", "Wavevectors q are in the reciprocal axes of the conventional cell.", "The values leave out spin–orbit coupling.", "The remaining notes are on the crystal's structure and ground state.", "A real form can lie above another if it is made at high pressure or temperature. DFT can also misrank two forms, as r²SCAN puts rutile above anatase, and hcp Co above bcc.", "With spin–orbit coupling a gap in r²SCAN is usually too narrow, so it needn't be nearer the real one than the gap without."], "caution": "Some of these results are doubtful; see the notes after them.", "structure": {"origin_choice": 2, "cell": {"a": 10.89}, "sites": [["Hg", "8a", 0.125, 0.125, 0.125], ["Al", "16d", 0.5, 0.5, 0.5], ["Se", "32e", 0.2642, 0.2642, 0.2642]], "relaxed_in": "r²SCAN", "starting_structure": "a calculated one from the Materials Project"}, "values": {"conductivity_W_per_m_K": null}, "ground_state": {"method": "r²SCAN", "program": "dft", "energy_above_hull_meV_per_atom": 55, "magnetic_order": "none"}, "notes_on_the_results": {"notes": ["The conductivity isn't settled, since at 600 K the calculated widths of its phonons are on average 8.0% of their frequencies, and we trust this perturbation theory only up to 8%. The fitted force constants give no imaginary phonon.", "The solution itself came to 1.33 W/(m K), as a mean over directions. That and the figures below may be far off, and count as no values. In our tests, crystals that were too anharmonic mostly came out at 0.4 to 0.9 times their measured conductivities, but CuI at 4 times. The force constants were fitted to the forces in 44 randomly displaced supercells, with Born charges found by perturbation theory with r²SCAN.", "The heat capacity is 1.77 MJ/(m³ K). In displacements as large as classical thermal motion's, the cubic forces are 25% of the harmonic ones. The strongest bonds set that figure, which says little of a loosely held atom. Over all the modes, most of which carry little heat, the phonons' widths are on average 8.0% of their frequencies. Four-phonon collisions make 17% of the scattering of those that carry the heat.", "Half of the heat is carried by phonons below 32 cm⁻¹, and nine tenths below 138, in a spectrum that reaches 369. Half is carried by free paths of over 14 nm, in modes that hold 0.75% of the heat capacity. Half is carried by phonons that are faster than 2.0 km/s, and half by those that live longer than 6.9 ps. These medians follow whichever modes still carry the heat, so more scattering can raise them.", "By frequency, in steps of 25 cm⁻¹ from zero, the shares of the heat are 25, 39, 6, 11, 7, 5, 1, 0, 0 and 1%, with 5% above 250. By branch, counted from the lowest at each wavevector, the first 6 carry 22, 21, 20, 0, 0 and 0%, and the other 36 together 36%.", "These are the 8 modes with the largest shares of the heat on this mesh of 729 wavevectors, each with its number of equivalent wavevectors, its frequency, speed and lifetime, and their joint share: branch 3 at q = (1/9, 1/9, 1/9), ×8, 27 cm⁻¹, 4.2 km/s, 25 ps, 11.4%; branch 2 at q = (2/9, 0, 0), ×6, 18 cm⁻¹, 2.4 km/s, 40 ps, 4.1%; branch 1 at q = (2/9, 0, 0), ×6, 18 cm⁻¹, 2.4 km/s, 40 ps, 4.1%; branch 3 at q = (2/9, 0, 0), ×6, 26 cm⁻¹, 3.6 km/s, 17 ps, 3.9%; branch 1 at q = (1/3, 1/9, 1/9), ×24, 23 cm⁻¹, 2.3 km/s, 13 ps, 3.7%; branch 1 at q = (1/9, 1/9, 1/9), ×8, 11 cm⁻¹, 1.8 km/s, 43 ps, 3.6%; branch 2 at q = (1/9, 1/9, 1/9), ×8, 11 cm⁻¹, 1.8 km/s, 43 ps, 3.6%; branch 2 at q = (2/9, 2/9, 0), ×12, 25 cm⁻¹, 2.2 km/s, 21 ps, 3.1%. The modes nearest Γ also stand for the longer waves that the mesh misses, so their shares, and those of the lowest frequencies, depend on the mesh. The four-phonon rates are sampled at random, so the lifetime and share of a mode that is scattered mostly that way can be far off.", "It would be 16% higher without four-phonon scattering, the same with one isotope of each element, and the same by relaxation times. Tunnelling between modes gives 25% of it, or 0.33 W/(m K), which is left out of the shares of the heat above. Our own correction for the longest sound waves, which phono3py's mesh samples poorly, gives 11% of the conductivity. In grains of 100 nm, whose walls scatter every phonon, it is 1.09 W/(m K), or 82% as much. That includes 0.32 W/(m K) of tunnelling, which was calculated again with the walls' scattering added to the modes' widths. Of the heat in those grains, tunnelling aside, half is carried below 43 cm⁻¹ and nine tenths below 147, and the lowest three branches carry 53%. Tunnelling isn't calculated again for the mean values without four-phonon scattering and with one isotope of each element, but is held at 0.33 W/(m K).", "By the fitted force constants, the lowest optical mode at Γ is 52 cm⁻¹, with 50% of its kinetic energy on Hg and 41% on Se; and the lowest mode of the waves that double the cell, at L, is 34 cm⁻¹, moving the atoms mostly across the wavevector, with 58% of its kinetic energy on Hg and 35% on Se. Under 40 cm⁻¹ the fit can be off by tens of cm⁻¹, and can hide a weak instability. A mode can be low because its atoms are heavy, so these shares needn't show which atom is held most loosely.", "At 600 K its phonons are strongly damped. Heat then also shifts their frequencies, which is left out, and can change the value by a third or more.", "A separate calculation of its harmonic spectrum, by frozen waves, found no imaginary mode at its own wavevectors.", "The remaining notes are on the crystal's structure and ground state.", "The crystal lies 55 meV per atom above another structure of this formula, a measured one (COD 1537368) in space group I-4.", "Without spin–orbit coupling, a narrow gap in r²SCAN of a compound of Sb, Te, Hg or Tl can be too wide as well as too narrow."]}, "run_times": {"this_property": ["Drawing of randomly displaced supercells: 1 s on 4 vCPUs (Intel Xeon).", "r²SCAN single point, 48 runs: from 8 s (42 atoms, 9 k-points) to 66 s (70 atoms, 12 k-points) on 16 vCPUs, summing to 14 min.", "r²SCAN DFPT permittivity and Born charges with their ground state (14 atoms, 4×4×4 k-mesh, further k-points of its own for the field's response): 16 s on 16 vCPUs (AMD EPYC).", "phono3py and FourPhonon, phonon Boltzmann transport with three-phonon scattering and randomly sampled four-phonon processes, after a fit of force constants to given forces (14 atoms, 729 three-phonon q-points): 95 s on 16 vCPUs (Intel Xeon).", "Together these used 4.3 vCPU-hours."]}}